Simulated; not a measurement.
{"formula": "Na3La2TiS6", "space_group": "C2/m", "property": "magnetic ground state among collinear orders", "method": {"name": "r²SCAN", "program": "dft", "known_error": "On insulators without a U in our tests, it told rightly whether a magnet has a net moment or is an antiferromagnet in 124 of 135, missed measured ordered moments by 0.4 μB on average, and gave an order to 9 of 22 that really have none. Its competing phases and elements may have used any of our builds. Put on one zero, their energies agreed within 0.13 meV per atom in nine of ten, but about one magnetic run in fifty ended in another state."}, "notes": ["The moments are spins alone, and a site's is that within a sphere whose radius is about 0.4 of its atom's shortest bond."], "caution": "Some of these results are doubtful; see the notes after them.", "values": {"magnetic_order": "antiferromagnetic", "kind_of_order_is_decided_in_this_method": true, "net_moment_μB_per_formula_unit": 0.0, "site_moments_μB": {"Ti": [0.8, -0.8]}, "list_of_orders": [{"order": "the ground state's order (spins opposed in all of the Ti–Ti pairs at 6.98 Å and half at 7.01 Å)", "energy_meV_per_magnetic_atom": -1.3}, {"order": "spins opposed in half of the Ti–Ti pairs at 6.98 Å and half at 7.01 Å", "energy_meV_per_magnetic_atom": -1.1}, {"order": "spins opposed in none of the Ti–Ti pairs at 6.98 Å and half at 7.01 Å", "energy_meV_per_magnetic_atom": -1.0}, {"order": "spins opposed in all of the Ti–Ti pairs at 6.98 Å and none at 7.01 Å", "energy_meV_per_magnetic_atom": -0.6}, {"order": "parallel spins", "energy_meV_per_magnetic_atom": 0}]}, "structure": {"cell": {"a": 7.02, "b": 12.072, "c": 7.009, "beta": 109.18}, "sites": [["Na", "2a", 0, 0, 0], ["Na", "4g", 0, 0.3351, 0], ["La", "4h", 0, 0.1695, 0.5], ["Ti", "2d", 0, 0.5, 0.5], ["S", "4i", 0.2771, 0, 0.7177], ["S", "8j", 0.2321, 0.3478, 0.7321]], "relaxed_in": "r²SCAN", "starting_structure": "a calculated one from the Alexandria database"}, "ground_state": {"method": "r²SCAN", "program": "dft", "energy_above_hull_meV_per_atom": 56}, "notes_on_the_results": {"notes": ["By their coarse meshes of k-points, the list's energies can be several meV off.", "Spins are opposed in all of the Ti–Ti pairs at 6.98 Å and in half at 7.01 Å. With its spins parallel, the net moment is 1.00 μB per formula unit, which counts the spin outside the spheres too.", "This is the lowest state found from seven collinear starts. The list's distances and energies, per Ti, are from rougher runs with fewer k-points, on the structure relaxed from parallel spins. With the full k-points, and relaxed only where that promised a gain, this state lies 1.3 meV per Ti below parallel spins. Relaxing this order promised next to no gain, so its structure is the one to which the parallel start relaxed. The list leaves out further states, from +0.3 up.", "Without a U, the gap in r²SCAN of a compound with moments on an open d shell can be several times too narrow."]}}